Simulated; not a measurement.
{"reaction": "YCl2(NHtBu) → YCl2 + NHtBu", "what": "Loss of NHtBu from (tert-butylamido)dichloroyttrium as a radical, in the gas", "ligands": {"NHtBu": "tert-butylamido"}, "about": "Each species is calculated as one uncharged molecule in vacuum, in its lowest form found, whatever its form in a real solid, liquid or vapour. Molecules are chosen to fill series, and some have never been made.", "series": ["Loss of NHtBu from MCl2(NHtBu) as a radical, in the gas", "Loss of X from YCl2X as a radical, in the gas", "Loss of NHtBu from Y(NHtBu)Z2 as a radical, in the gas"], "method": {"program": "The DFT code, in Gaussian basis sets, with all electrons and scalar relativity (X2C).", "structures": "Shapes, conformers and spins were searched with the learned potential OrbMol-v2. The lowest few of each spin were then relaxed in PBE0-D3(BJ), which also gave the harmonic vibrations. That used x2c-TZVPPall on C and H, and the energies' basis on other atoms.", "energies": "Single points on those structures, each with a search for lower electronic states, in x2c-TZVPPall (quadruple zeta from K on) with added diffuse functions, and with no counterpoise correction. Open shells are unrestricted, and so is a singlet where that lowers it. Each species has the spin that is lowest in ωB97M-V, which is the main method. ωB97M(2) is a double hybrid. Its second-order term can fail badly for a partly filled d shell, above all in the first row.", "CCSD(T)": "On restricted Hartree–Fock orbitals, in x2c-TZVPPall, plus MP2's change on going to x2c-QZVPPall with added diffuse functions. Hf to Hg instead have cc-pwCVTZ-PP and cc-pwCVQZ-PP, with core potentials. The valence is correlated, with any shells just under it, and the rest is frozen. It isn't extrapolated to a complete basis.", "thermal_terms": "An ideal gas at 1 bar, of rigid rotors with PBE0-D3(BJ)'s unscaled harmonic vibrations. The entropy of modes under about 100 cm⁻¹ is damped by Grimme's formula. Only one conformer counts, so entropies and free energies of floppy molecules are rough. All the methods share these terms, and the spin–orbit shift.", "charges_and_bond_orders": "Intrinsic charges and spin populations come from the DFT code's own form of intrinsic atomic orbitals, and bond orders are Wiberg–Mayer indices in similar orbitals.", "spin_orbit_coupling": "Its shift is that of self-consistent two-component PBE0, in a triple-zeta basis with spin–orbit core potentials on heavy atoms. A light degenerate radical has its first-order lowering instead, and a free F, Cl or Br atom has its hydride's shift plus that lowering (an atom's from the DFT code's built-in PBE atom)."}, "check_against_measurements": "This reaction counts as unchecked, as the check had too few cases like it. On 30 measured transition metals' bond enthalpies (nearly all to F, Cl or methyl, and none of them to Zr or Hf), ωB97M-V is off by a mean of 18 kJ/mol (4.8%), and passes the marks that were set beforehand.", "check_of_the_search": "Of 139 random reactions that were searched again, with 2.5 times the effort and other random starts, 0 of 263 species and 2 of 32 saddles came out over 4 kJ/mol lower. The largest fall in a barrier was 41 kJ/mol (13%). The reaction enthalpies moved by a mean of 0.1 kJ/mol (0.04%). That leaves out 1 whose repeat hadn't ended.", "products_less_reactants": {"enthalpy_at_298_K_kJ_per_mol": {"ωB97M-V": 402.8, "PBE0-D3(BJ)": 386.7, "r²SCAN-D4": 381.1, "ωB97M(2)": 396.7, "CCSD(T)": 403.7}, "agreement": "The 5 values agree on its sign. They span 23 kJ/mol, or 6% of ωB97M-V's.", "its_parts_kJ_per_mol": {"ωB97M-V electronic energy": 411.5, "spin–orbit shift": 0.0, "PBE0-D3(BJ) zero-point energy": -8.5, "heating to 298 K": -0.2}, "PBE0-D3(BJ)_entropy_at_298_K_J_per_mol_K": 180, "ωB97M-V_Gibbs_energy_at_1_bar_kJ_per_mol": {"298 K": 349, "500 K": 310, "700 K": 270}, "D3(BJ)_dispersion's_part_of_PBE0's_value_kJ_per_mol": 11.2}, "the_broken_bond_in_PBE0-D3(BJ)": {"ligand": "NHtBu", "distances_Å": {"Y–N": 2.097}, "bond_order": 1.06, "relaxed_force_constant_N_per_m": 256, "ligand's_intrinsic_charge_e": -0.33, "ligand's_Bader_charge_e": -0.62, "electronic_energy_to_part_the_unrelaxed_fragments_kJ_per_mol": 399, "their_relaxation_afterwards_kJ_per_mol": {"the rest": -3, "the ligand": -2}}, "ceilings_on_the_rate": {"method": "A rough ceiling, as no path was searched: the equilibrium constant, times the rate at which the two products would rejoin if every collision of hard spheres 5 Å across did so, and at most kT/h. A barrier to rejoining, a change of spin or the need to line up makes the real rate lower, perhaps by powers of ten. It's the forward rate alone, in the high-pressure limit, so a small molecule at a reactor's pressure can be far slower, and a surface far faster. The rates aren't checked against measurements, and an error of 10 kJ/mol changes one 8-fold at 300 °C. The methods share their entropies, whose error can be tenfold too, and isn't in the spread.", "200 °C": {"log10_of_the_rate_per_s": {"ωB97M-V": -25.0, "PBE0-D3(BJ)": -23.2, "r²SCAN-D4": -22.6, "ωB97M(2)": -24.3, "CCSD(T)": -25.1}, "spread_across_methods_in_powers_of_ten": 2.5, "in_ωB97M-V": {"set_by": "the products' parting", "ΔH_kJ_per_mol": 401, "log10_of_the_prefactor_of_exp(−ΔH/RT)_per_s": 19.2}}, "300 °C": {"log10_of_the_rate_per_s": {"ωB97M-V": -17.2, "PBE0-D3(BJ)": -15.7, "r²SCAN-D4": -15.2, "ωB97M(2)": -16.6, "CCSD(T)": -17.3}, "spread_across_methods_in_powers_of_ten": 2.1, "in_ωB97M-V": {"set_by": "the products' parting", "ΔH_kJ_per_mol": 400, "log10_of_the_prefactor_of_exp(−ΔH/RT)_per_s": 19.2}}, "400 °C": {"log10_of_the_rate_per_s": {"ωB97M-V": -11.7, "PBE0-D3(BJ)": -10.5, "r²SCAN-D4": -10.0, "ωB97M(2)": -11.2, "CCSD(T)": -11.8}, "spread_across_methods_in_powers_of_ten": 1.8, "in_ωB97M-V": {"set_by": "the products' parting", "ΔH_kJ_per_mol": 398, "log10_of_the_prefactor_of_exp(−ΔH/RT)_per_s": 19.2}}}, "species": [{"species": "YCl2(NHtBu)", "name": "(tert-butylamido)dichloroyttrium", "formula": "C4H10Cl2NY", "spin": "singlet", "starts_relaxed": {"by the learned potential": 32, "by DFT, until clearly higher": 3}, "in_PBE0-D3(BJ)": {"bonds_to_the_centre": [{"ligand": "Cl", "count": 2, "distances_Å": {"Y–Cl": 2.462}, "bond_order": 0.9, "relaxed_force_constant_N_per_m": 175, "ligand's_intrinsic_charge_e": -0.47}, {"ligand": "NHtBu", "count": 1, "distances_Å": {"Y–N": 2.097}, "bond_order": 1.06, "relaxed_force_constant_N_per_m": 256, "ligand's_intrinsic_charge_e": -0.33}], "angles_degrees": {"Cl–Y–Cl": [126], "Cl–Y–N": [113, 122]}, "centre's_charge_e": {"intrinsic": 1.29, "Bader": 2.13}, "dipole_moment_D": 3.35, "highest_filled_level_eV": -7.04, "orbital_gap_eV": 4.91, "zero_point_energy_kJ_per_mol": 365.1, "entropy_at_298_K_J_per_mol_K": 461, "strongest_harmonic_infrared_bands_[cm⁻¹,km/mol]": [[364, 84], [592, 81], [1252, 146], [3120, 72], [3129, 68]], "atoms_Å": "Y 0.000 0.000 0.000; Cl 0.639 0.862 2.216; Cl 1.557 -0.602 -1.818; C -2.206 -1.023 -2.491; C -3.011 -0.588 -1.273; C -3.931 0.570 -1.657; C -3.852 -1.761 -0.772; N -2.077 -0.163 -0.236; H -1.541 -1.857 -2.248; H -2.865 -1.351 -3.297; H -1.597 -0.202 -2.877; H -4.639 0.272 -2.434; H -4.505 0.908 -0.791; H -3.347 1.414 -2.028; H -4.558 -2.097 -1.535; H -3.211 -2.601 -0.500; H -4.425 -1.472 0.113; H -2.608 0.129 0.584"}}, {"species": "YCl2", "name": "yttrium dichloride", "formula": "Cl2Y", "spin": "doublet", "⟨S²⟩_in_ωB97M-V": 0.75, "starts_relaxed": {"by the learned potential": 8, "by DFT, until clearly higher": 3}, "in_PBE0-D3(BJ)": {"bonds_to_the_centre": [{"ligand": "Cl", "count": 2, "distances_Å": {"Y–Cl": 2.416}, "bond_order": 1.0, "relaxed_force_constant_N_per_m": 193, "ligand's_intrinsic_charge_e": -0.42}], "angles_degrees": {"Cl–Y–Cl": [125]}, "centre's_charge_e": {"intrinsic": 0.84, "Bader": 1.48}, "centre's_intrinsic_spin_population": 1.0, "dipole_moment_D": 3.05, "highest_filled_level_eV": -5.04, "orbital_gap_eV": 2.55, "zero_point_energy_kJ_per_mol": 4.7, "entropy_at_298_K_J_per_mol_K": 309, "strongest_harmonic_infrared_bands_[cm⁻¹,km/mol]": [[350, 23], [376, 106]], "atoms_Å": "Y 0.000 0.000 0.000; Cl 2.415 -0.073 0.029; Cl -1.364 0.538 -1.920"}}, {"species": "NHtBu", "name": "tert-butylaminyl radical", "formula": "C4H10N", "smiles": "CC(C)(C)[NH]", "spin": "doublet", "⟨S²⟩_in_ωB97M-V": 0.754}], "run_times": ["search over shapes, conformers and spins, with the learned potential OrbMol-v2, 3 runs (3 to 18 atoms): 12 to 143 s each on 4 vCPUs (AMD EPYC).", "PBE0-D3(BJ) relaxations and vibrations, in the DFT code (18 atoms): 370 s on 8 vCPUs (AMD EPYC).", "single points in four functionals, with PBE0's charges and bond orders, in the DFT code (18 atoms): 210 s on 8 vCPUs (AMD EPYC).", "PBE0-D3(BJ) relaxations and vibrations, in the DFT code, 2 runs (3 to 15 atoms): 48 to 136 s each on 4 vCPUs (AMD EPYC).", "single points in four functionals, with PBE0's charges and bond orders, in the DFT code, 2 runs (3 to 15 atoms): 52 to 65 s each on 4 vCPUs (AMD EPYC).", "PBE0 single points without and with spin–orbit coupling, in the DFT code (18 atoms): 27 s on 8 vCPUs (AMD EPYC).", "CCSD(T) in a triple-zeta basis, and MP2 in a quadruple-zeta one, in the DFT code (18 atoms): 335 s on 32 vCPUs (AMD EPYC).", "PBE0 single points without and with spin–orbit coupling, in the DFT code, 2 runs (3 to 15 atoms): 21 to 109 s each on 4 vCPUs (AMD EPYC).", "CCSD(T) in a triple-zeta basis, and MP2 in a quadruple-zeta one, in the DFT code (3 atoms): 43 s on 8 vCPUs (AMD EPYC).", "CCSD(T) in a triple-zeta basis, and MP2 in a quadruple-zeta one, in the DFT code (15 atoms): 133 s on 16 vCPUs (AMD EPYC).", "PBE0-D3(BJ) single points of the two unrelaxed fragments, in the DFT code (3 atoms): 17 s on 4 vCPUs (AMD EPYC)."]}